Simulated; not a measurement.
{"formula": "CsGa(SeO4)2", "space_group": "P-3", "property": "orbital make-up of the electronic states", "method": {"name": "r²SCAN, with Löwdin's projections of the states", "program": "our DFT code", "known_error": "In our tests on 61 crystals, our DFT code and VASP agreed within 0.05 eV on a centre and 1 point on a share nine times in ten, but another choice of orbitals often changes a share by 10 to 60% of itself, and typically moves a centre by 0.1 eV, or by 0.3 for an early metal's d and 0.7 for a metal's p."}, "notes": ["Our DFT code projects the states on free atoms' orbitals, made orthogonal by Löwdin's method, and our own script averages over energy, so counts and shares are approximate.", "A shell's centre is the mean energy of the middle 80% of its filled states, over all its element's atoms, and its marks are the means around their 10% and 90% points. Its count includes its share of the bonds, so a formally empty shell has one too.", "What a shell has below the lowest energy that is counted, as in the 2s bands of N, O and F, is left out, so its count can be short.", "Energies are from the valence-band top, and states are counted down to −12 eV, or −17 for Cs 5p and Ga 4s. A shell may have gaps between its marks, so its centre is a mean and needn't be a level. Weight in a distant band can pull a mark far out, and the centre too.", "The shares of the highest filled and the lowest empty state are means over any states that are degenerate with them. Those within 0.3 eV can differ, since a flatter band nearby can outweigh that state.", "The empty d shell of Cs isn't projected on, so the other atoms' shares take in part of that weight.", "These states are calculated without spin–orbit coupling, which would split Cs 5p and Se 4p.", "The remaining notes are on the crystal's structure and ground state.", "The gap in r²SCAN is typically 20 to 30% too narrow, by our tests."], "caution": "Some of these results are doubtful; see the notes after them.", "structure": {"cell": {"a": 4.98, "c": 9.105}, "sites": [["Cs", "1a", 0, 0, 0], ["Ga", "1b", 0, 0, 0.5], ["Se", "2d", "1/3", "2/3", 0.3141], ["O", "2d", "1/3", "2/3", 0.1364], ["O", "6g", 0.0377, 0.3344, 0.3716]], "relaxed_in": "r²SCAN", "starting_structure": "a calculated one, made by putting other elements into a structure from the Materials Project or the Crystallography Open Database and relaxing it with the learned potential PET-OMat"}, "values": {"filled_shells": {"Cs 5p": {"electrons_per_atom": 6.0, "centre_eV": -5.1, "lower_mark_eV": -5.5, "upper_mark_eV": -4.1}, "Ga 4s": {"electrons_per_atom": 0.5, "centre_eV": -7.13, "lower_mark_eV": -10.3, "upper_mark_eV": -2.7}, "Ga 4p": {"electrons_per_atom": 0.8, "centre_eV": -5.19, "lower_mark_eV": -9.5, "upper_mark_eV": -1.9}, "Se 4p": {"electrons_per_atom": 1.4, "centre_eV": -5.17, "lower_mark_eV": -6.7, "upper_mark_eV": -2.8}, "O 2p": {"electrons_per_atom": 4.9, "centre_eV": -2.04, "lower_mark_eV": -6.2, "upper_mark_eV": -0.3}}, "shares_within_0.3_eV_of_the_valence_band_top_percent": {"O 2p": 97, "the rest": 2}, "shares_within_0.3_eV_of_the_conduction_band_bottom_percent": {"O 2p": 34, "Ga 4s": 16, "Se 4p": 1, "Ga 4p": 1, "the rest": 48}, "shares_of_the_highest_filled_state_percent": {"O 2p": 98, "the rest": 2}, "shares_of_the_lowest_empty_state_percent": {"O 2p": 31, "Ga 4s": 16, "Se 4p": 1, "the rest": 53}}, "ground_state": {"method": "r²SCAN", "program": "our DFT code", "energy_above_hull_meV_per_atom": 0, "magnetic_order": "none"}, "notes_on_the_results": {"notes": ["The highest energy at which Cs 5p holds most of the states is −4.91 eV, with no empty range between that and the next filled states.", "The rest of the states lies in shells that aren't named, such as most elements' outer s, or in no orbital, as between the atoms. At the conduction-band bottom it is so large that the named shells are a poor description. Most metals' empty p shells aren't projected on, so their neighbours' counts and shares take in part of that weight."]}, "run_times": {"this_property": ["Our DFT code, r²SCAN single point with density of states (12 atoms, 108 k-points, 1,014-point k-mesh for the density of states): 17 s on 16 vCPUs (Intel Xeon)."]}}